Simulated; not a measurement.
{"formula": "Al2Si2O5(OH)4", "space_group": "Cc", "property": "refractive index and optical absorption", "method": {"name": "r²SCAN+rVV10 by independent particles, moved to HSE06's gap, without excitons, local fields, phonons or spin–orbit coupling", "program": "dft", "known_error": "In our tests on 54 crystals with direct gaps over 1.2 eV, it missed the refractive index measured below the gap by 3% on average, while Abbe numbers were about a quarter too high, and absorption near the edge was often only half the measured."}, "notes": ["Local fields would lower the index and the absorption most for light polarised perpendicular to its layers. In our tests on four layered semiconductors, that index less the one within the layers was 0.2 to 0.6 too high, so a large birefringence may be half the real one, and a small one many times too small or of the wrong sign.", "The onsets share the error of HSE06's gap. In our tests on 19 crystals other than halides to which it gave over 6 eV, HSE06 missed the measured gap, mostly an edge of absorption, by 0.65 eV on average, and was usually too narrow.", "The remaining notes are on the crystal's structure and ground state.", "The gap in r²SCAN+rVV10 is typically 20 to 30% too narrow, by our tests."], "structure": {"cell": {"a": 5.14, "b": 8.928, "c": 14.252, "beta": 96.56}, "sites": [["Al", "4a", 0, 0.0846, 0], ["Al", "4a", 0.0053, 0.2503, 0.499], ["H", "4a", 0.1226, 0.2459, 0.8694], ["H", "4a", 0.1421, 0.0803, 0.3716], ["H", "4a", 0.1085, 0.4427, 0.3748], ["H", "4a", 0.4311, 0.1784, 0.574], ["Si", "4a", 0.4069, 0.1009, 0.1923], ["Si", "4a", 0.4194, 0.4296, 0.1932], ["O", "4a", 0.099, 0.0817, 0.4356], ["O", "4a", 0.1523, 0.4939, 0.2282], ["O", "4a", 0.1602, 0.0327, 0.2406], ["O", "4a", 0.173, 0.3913, 0.4317], ["O", "4a", 0.1742, 0.2262, 0.9353], ["O", "4a", 0.3374, 0.2719, 0.5755], ["O", "4a", 0.3422, 0.1108, 0.0799], ["O", "4a", 0.4114, 0.4209, 0.0805], ["O", "4a", 0.4651, 0.2642, 0.2402]], "relaxed_in": "r²SCAN+rVV10", "starting_structure": "a measured one from the Crystallography Open Database"}, "values": {"refractive_index_at_long_wavelengths": 1.55, "electronic_permittivity": 2.4, "refractive_index_at_589_nm": 1.56, "refractive_index_at_589_nm_by_polarisation": {"at 3° from a": 1.55, "along b": 1.55, "nearly perpendicular to the ab plane": 1.58}, "birefringence_at_long_wavelengths": 0.032, "birefringence_at_589_nm": 0.032, "abbe_number": 90, "onset_of_direct_absorption_at_1_per_μm_eV": 7.28, "onset_above_band_gap_eV": 0.21, "onset_of_direct_absorption_at_10_per_μm_eV": 9.21, "direct_absorption_at_589_nm_per_μm": 0, "efficiency_of_an_ideal_solar_cell_0.5_μm_thick_by_direct_absorption_percent": 0.0}, "measured": ["Measured: refractive index 1.56 (dickite, at 589 nm, single listed value).", "Measured: refractive index 1.562 (dickite, at 589 nm, mean index, oriented aggregate).", "Measured: refractive index 1.563 (dickite, at 589 nm).", "Measured: refractive index 1.56 (dickite, at 589 nm, anisotropic crystal).", "Measured: size of the birefringence 0.006 (nacrite)."], "ground_state": {"method": "r²SCAN+rVV10", "program": "dft", "energy_above_hull_meV_per_atom": 10, "magnetic_order": "none"}, "notes_on_the_results": {"notes": ["Every transition is moved up by 1.31 eV, which makes the least direct gap 7.16 eV, as in HSE06. The band gap in HSE06 is 7.07 eV, and without phonons nothing is absorbed between the two.", "The transition across r²SCAN+rVV10's least direct gap, at Γ, is allowed: its Kane energy 2|p|²/m is 1.37 eV, as a mean over polarisations. That is summed over the 4 transitions within about 0.03 eV of the lowest.", "Some polarisation reaches 1 per μm at 7.21 eV, and at 7.54 eV all of them do, a spread of 0.33 eV. The first polarisation lies along a and the last perpendicular to the ab plane, 89° apart.", "Up to 14 eV, the mean ε₂, smoothed, has a peak of 2.5 at 13.0 eV."]}, "run_times": {"this_property": ["HSE06 single point with band energies (34 atoms, 30 k-points, bands at 4 k-points): 61 s on 16 vCPUs (AMD EPYC).", "r²SCAN+rVV10 single point with independent-particle optics, 2 runs (34 atoms, 60 k-points): 25 s (1 k-point for the optics, 59 empty bands) and 4.1 min (86 empty bands) on 16 vCPUs (AMD EPYC).", "Together these used 88 vCPU-minutes."]}}